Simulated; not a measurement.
{"formula": "K2Ce2S5", "space_group": "Cmce", "property": "refractive index and optical absorption", "method": {"name": "r²SCAN+rVV10 by independent particles, moved to HSE06's gap, without excitons, local fields, phonons or spin–orbit coupling", "program": "dft", "known_error": "In our tests on 54 crystals with direct gaps over 1.2 eV, it missed the refractive index measured below the gap by 3% on average, while Abbe numbers were about a quarter too high, and absorption near the edge was often only half the measured."}, "notes": ["The onsets share the error of HSE06's gap. In our three tests on gaps that end in an empty f level, HSE06 without spin–orbit coupling lay 0 to 1.1 eV above the measured optical gap.", "Coordinates of k are in the reciprocal axes of the conventional cell.", "The remaining notes are on the crystal's structure and ground state.", "r²SCAN leaves the 4f electron of trivalent Ce at the Fermi level, which can make an insulator a metal. A partly filled 4f shell has several states in r²SCAN, and a calculation can end in one that is up to 0.1 eV per atom above the lowest."], "caution": "Some of these results are doubtful; see the notes after them.", "values": {"refractive_index_at_long_wavelengths": 2.84, "electronic_permittivity": 8.09, "refractive_index_at_589_nm": 3.0, "refractive_index_at_589_nm_by_polarisation": {"along a": 2.69, "along b": 3.23, "along c": 3.24}, "birefringence_at_long_wavelengths": 0.658, "birefringence_at_589_nm": 0.551, "abbe_number": null, "onset_of_direct_absorption_at_1_per_μm_eV": 1.46, "onset_above_band_gap_eV": 0.0, "onset_of_direct_absorption_at_10_per_μm_eV": 1.61, "direct_absorption_at_589_nm_per_μm": 32, "efficiency_of_an_ideal_solar_cell_0.5_μm_thick_by_direct_absorption_percent": 32.5}, "structure": {"cell": {"a": 15.217, "b": 7.684, "c": 7.688}, "sites": [["K", "8d", 0.2058, 0, 0], ["Ce", "8f", 0, 0.1651, 0.3351], ["S", "4a", 0, 0, 0], ["S", "16g", 0.1139, 0.1453, 0.6449]], "relaxed_in": "r²SCAN+rVV10", "starting_structure": "a calculated one from the Alexandria database"}, "ground_state": {"method": "r²SCAN+rVV10", "program": "dft", "energy_above_hull_meV_per_atom": 41, "magnetic_order": "none"}, "notes_on_the_results": {"notes": ["Every transition is moved up by 0.75 eV, which makes the least direct gap 1.46 eV, as in HSE06. That is also its band gap.", "The transition across r²SCAN+rVV10's least direct gap, at the zone-boundary point k = (1, 0, 0), is weak: its Kane energy 2|p|²/m is 0.14 eV, as a mean over polarisations (0.00 along a, 0.21 along b and 0.20 along c). That is summed over the 3 transitions within about 0.03 eV of the lowest. No transition at that point up to 3.0 eV higher has a mean Kane energy of 1 eV.", "Some polarisation reaches 1 per μm at 1.46 eV, and at 1.75 eV all of them do, a spread of 0.29 eV. By axis, it is first reached at 1.75 eV along a, 1.46 eV along b and 1.46 eV along c.", "Up to 8 eV, the mean ε₂, smoothed by 0.1 eV, has peaks of 9.3 at 2.0 eV, 6.5 at 6.2 eV and 7.7 at 7.7 eV.", "Light of 589 nm lies above the direct gap, so the index there is the real part of a complex one, which we haven't tested and which can change fast with the wavelength. The mean index doesn't rise from 656 nm to 486, where it is 3.87 and 2.72, so it has no Abbe number.", "Sunlight (AM1.5G) offers 30.6 mA/cm² above the band gap of 1.46 eV, of which a film 500 nm thick on a mirror, with no reflection at its front, absorbs 30.5. With only the radiative loss of a perfect absorber with that gap, a film's efficiency would be 32.5%. That is as uncertain as the absorption near the edge.", "The shift exceeds the gap that it corrects, so the strength of the absorption near the edge is uncertain. r²SCAN+rVV10 misplaces the f levels of Ce, so the transitions from or to them are unreliable.", "Spin–orbit coupling, which is left out, narrows the least direct gap by 0.16 eV, and may move the onsets by as much.", "The remaining notes are on the crystal's structure and ground state.", "At its size, the gap in r²SCAN+rVV10 is typically 20 to 40% too narrow, by our tests, and can be under half the real one.", "Its Ce comes out tetravalent, with no moment, which is doubtful in a compound without N, O, F or Cl: in our tests Ce was trivalent in all 30 such compounds that had a gap and a measured structure, though most of their formulas ask for that. So the real crystal, if it exists, may have moments on Ce, and then a narrower gap or none, whatever the method's usual error."]}, "run_times": {"this_property": ["HSE06 single point with band energies (18 atoms, 36 k-points, bands at 3 k-points): 4.8 min on 16 vCPUs (AMD EPYC).", "r²SCAN+rVV10 single point with independent-particle optics (18 atoms, 90 k-points, 202 bands, k·p interpolation between the k-points): 50 s on 16 vCPUs (Intel Xeon).", "r²SCAN+rVV10 single point with independent-particle optics (18 atoms, 90 k-points, 1 k-point for the optics, 75 empty bands): 16 s on 16 vCPUs (AMD EPYC).", "Together these used 94 vCPU-minutes."]}}